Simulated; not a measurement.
{"formula": "Sc7CBr12", "space_group": "R3", "property": "vacancy", "of": {"defect": "C vacancy", "charge": 0}, "method": {"name": "r²SCAN+rVV10 supercell, relaxed in a fixed cell", "program": "dft", "known_error": "In 25 pure metals the vacancy's energy was 0.3 eV from the measured one on average and up to 1.1 eV off, and five vacancies other than O's in compounds with a gap were 0.2 to 1.1 eV too low; no alloy or metallic compound was checked, and of magnetic compounds only two oxides, whose O vacancies were 0.3 and 0.9 eV too high."}, "notes": ["It is in an antiferromagnetic supercell of 160 atoms that repeats every 16.4 Å.", "In the compound the chemical potential of C is at most its element's, and wherever it is lower, the vacancy costs less by as much.", "Only the neutral defect was calculated, though in a crystal with a gap a charged one may cost less.", "The remaining notes are on the crystal's structure and ground state.", "r²SCAN+rVV10 can choose the wrong magnetic order, or give one to a crystal that really has none."], "caution": "The crystal's structure or ground state is in some doubt; see the notes after the results.", "structure": {"cell": {"a": 13.612, "c": 9.176}, "sites": [["Sc", "3a", 0, 0, 0], ["Sc", "9b", 0.0425, 0.8914, 0.3304], ["Sc", "9b", 0.1562, 0.0442, 0.6136], ["C", "3a", 0, 0, 0.4794], ["Br", "9b", 0.0239, 0.4384, 0.1393], ["Br", "9b", 0.0506, 0.8741, 0.8114], ["Br", "9b", 0.102, 0.7444, 0.1444], ["Br", "9b", 0.1892, 0.0542, 0.1426]], "relaxed_in": "r²SCAN+rVV10", "starting_structure": "a calculated one from the Materials Project"}, "values": {"formation_energy_with_its_atom_put_in_its_element_eV": 3.26, "the_same_with_no_atom_moved_eV": 3.32, "element_as": "graphite (space group P6_3/mmc)", "change_of_net_moment_muB": 4.0}, "ground_state": {"method": "r²SCAN+rVV10", "program": "dft", "energy_above_hull_meV_per_atom": 0, "magnetic_order": "antiferromagnetic", "kind_of_order_is_decided_in_this_method": false}, "notes_on_the_results": {"notes": ["A magnetic order or a slight distortion makes its C atoms unlike, and this is the cheapest that was calculated.", "Relaxing moves the nearest atoms: 6 Sc by 0.04 Å outwards.", "The crystal's gap in r²SCAN+rVV10 is 0.10 eV, and the vacancy leaves no level deep in it, and no free electrons or holes. Its filled levels lie in the valence band or near it, so any electrons that it frees lie that low, which doesn't rule out a deep donor.", "A learned potential (PET-OMat) gave DFT its first guesses, and found no other low minimum by pushing the atoms around this vacancy. Also relaxed: another C, at the same energy (its largest move is Sc's 0.06 Å).", "The remaining notes are on the crystal's structure and ground state.", "The magnetic order is undecided, since the lowest states are too close to rank with confidence.", "In its magnetic order, a distortion shifts atoms by up to 0.02 Å, which is averaged out in the structure that is given.", "In r²SCAN+rVV10, a gap as narrow as this crystal's is often half the real one, or less."]}, "run_times": {"this_property": ["Choice of a supercell: 1 s on 16 vCPUs (Intel Xeon).", "The learned potential PET-OMat, relaxations of a supercell with a vacancy (159 atoms, 2 defect positions): 60 s on 16 vCPUs (AMD EPYC).", "r²SCAN+rVV10 relaxation in a fixed cell, 3 runs (4 k-points, spin-polarised): from 4.5 min to 5.7 min (both of those: 159 atoms, 5 steps) on 16 vCPUs (AMD EPYC), summing to 15 min.", "r²SCAN+rVV10 single point, 7 runs (spin-polarised): from 46 s (80 atoms, 8 k-points) to 4.1 min (80 atoms, 36 k-points) on 16 vCPUs (AMD EPYC), summing to 18 min.", "r²SCAN+rVV10 single point, 2 runs (159 atoms, 18 k-points, spin-polarised): 4.9 to 5.1 min each on 32 vCPUs (AMD EPYC).", "Together these used 14 vCPU-hours.", "Its runs, timed or not, include those on the perfect crystal, but not any shared ones behind its element's energy."]}}